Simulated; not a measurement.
{"material": "amorphous Hf₆₀Cu₄₀", "nominal_atomic_percent": {"Cu": 40.0, "Hf": 60.0}, "how_its_cells_were_made": "The learned potential PET-MAD-S 1.6 cooled 6 melts of about 100 atoms (starting temperature 2100 to 2500 K) at 16 to 20 K/ps, with its pressure corrected to DFT's, to 45% of their starting temperature, and then to 300 K in a few ps. VASP, in r²SCAN at one k-point, without spin, then relaxed each glass's atoms and volume at 0 K. So fast a quench leaves more disorder than a real glass has, and the composition may really crystallise or unmix.", "cell": "Number 1 of 6. One cell's values scatter about the glass's.", "atoms_in_the_cell": {"Cu": 40, "Hf": 60}, "structure": {"method": "A learned potential's quench, relaxed in r²SCAN by VASP.", "cubic_cell_side_angstrom": 12.152, "positions_angstrom": {"Cu": [[11.09, 5.85, 2.04], [1.41, 4.67, 2.2], [2.31, 11.24, 2.93], [10.44, 3.17, 6.11], [7.67, 10.34, 7.02], [9.14, 3.69, 8.43], [7.03, 12.12, 4.6], [4.44, 4.47, 3.68], [2.1, 8.38, 11.38], [2.87, 9.52, 6.81], [10.34, 1.28, 12.1], [0.62, 0.8, 3.62], [6.82, 9.61, 4.78], [10.27, 3.31, 10.69], [1.8, 9.08, 4.64], [0.86, 7.91, 6.52], [9.14, 10.85, 5.22], [3.58, 1.44, 7.29], [5.92, 10.04, 8.71], [3.55, 11.19, 8.59], [11.3, 7.53, 8.23], [5.37, 8.6, 6.78], [9.95, 10.69, 0.08], [1.06, 3.43, 8.32], [1.0, 2.26, 6.04], [10.58, 5.91, 11.72], [0.28, 7.11, 10.56], [10.69, 1.67, 2.35], [5.61, 4.74, 10.6], [2.06, 4.95, 4.49], [5.53, 4.97, 5.85], [9.63, 4.0, 2.59], [1.21, 2.11, 1.69], [4.48, 0.18, 3.94], [1.19, 4.62, 10.9], [0.37, 10.3, 6.44], [0.03, 9.51, 11.61], [3.56, 0.96, 10.37], [0.95, 6.55, 0.72], [9.34, 6.07, 7.46]], "Hf": [[3.38, 6.17, 11.25], [7.76, 8.07, 8.33], [4.26, 9.13, 0.78], [6.18, 10.96, 2.34], [7.85, 0.32, 0.39], [8.03, 4.09, 6.15], [10.9, 8.49, 1.38], [6.15, 7.71, 10.87], [2.2, 11.87, 5.47], [8.83, 8.54, 3.35], [9.97, 8.4, 10.38], [5.07, 6.07, 8.33], [11.02, 0.55, 5.46], [8.19, 10.79, 9.9], [3.41, 3.45, 9.53], [3.61, 0.43, 1.13], [3.85, 8.64, 9.28], [11.36, 11.68, 10.35], [7.06, 4.76, 3.45], [3.48, 7.01, 5.77], [0.88, 9.36, 8.94], [6.35, 3.32, 8.45], [1.98, 6.24, 8.46], [8.24, 1.0, 6.97], [5.75, 5.4, 0.87], [1.56, 9.03, 1.84], [2.19, 11.08, 11.1], [9.3, 11.42, 2.7], [9.76, 5.83, 4.49], [8.2, 5.48, 10.31], [6.13, 7.67, 2.68], [10.13, 8.37, 6.06], [0.97, 1.85, 10.97], [5.77, 0.6, 8.78], [11.7, 10.12, 3.86], [8.58, 6.36, 1.21], [8.17, 3.35, 0.57], [11.6, 3.71, 0.7], [0.15, 11.82, 1.2], [11.0, 1.85, 8.34], [0.02, 5.24, 6.36], [3.21, 4.04, 6.6], [11.23, 5.16, 9.23], [7.17, 7.1, 5.55], [5.82, 2.13, 2.32], [1.28, 0.29, 8.34], [5.69, 2.16, 5.57], [7.76, 9.27, 0.55], [2.91, 2.36, 3.77], [4.15, 9.43, 3.96], [5.66, 2.22, 11.41], [11.93, 3.48, 3.9], [5.5, 10.97, 11.23], [10.4, 10.85, 7.83], [3.33, 6.58, 2.5], [5.14, 11.22, 6.32], [3.26, 3.51, 0.73], [0.28, 7.04, 3.86], [8.51, 2.04, 3.91], [8.35, 1.66, 10.01]]}}, "density": {"method": "The volume that VASP's r²SCAN gave after the learned potential's quench.", "known_error": "Against 31 measured amorphous metals it was 3% high on average, and its root-mean-square error in a change was 9%.", "g_per_cm3": 12.3}, "resistivity": {"method": "Calculated by the Kubo–Greenwood formula, in r²SCAN without spin, by our plane-wave PAW DFT code, at 500 eV on a shifted 3×3×3 mesh. The formula's delta function is broadened to a half-width of 0.1 eV at 1/e of its height. The conductivity is averaged over the axes. The structure is VASP's relaxed one, with no thermal motion, so the temperature enters only by the Fermi function. Spin–orbit coupling, localisation beyond the cell, and a real sample's impurities, voids and surfaces are left out.", "known_error": "It narrowly missed our bar on 93 measured amorphous metals with under 40% of Mn, Fe and Co. It was about 10% low on average, and the root-mean-square error of the logarithm was 26% (32% among films), against 53% for one constant. By a split made afterwards, the 71 that are based on transition metals give 21% against 28%, with 83% of clearly different pairs in the right order, where our bar is 85%. All ten that measure over 300 µΩ cm came out at 0.4 to 0.7 of that. Only one of the 93 held nitrogen, and none was a boride or phosphide of an early transition metal.", "cautions": ["Some of these results are doubtful; see the notes after them."], "at_300_k_microohm_cm": 191.0, "at_other_broadenings_microohm_cm": {"0.05 eV": 202.0, "0.2 eV": 181.0, "0.4 eV": 173.0}, "notes_on_the_results": {"cautions": ["In this cell, the program found no broadening at which the conductivity is level at 300 K.", "Among the checked alloys that were calculated at 100 to 200 µΩ cm, one constant did as well as this method (22%), so a small difference from another such alloy may not be real."]}}, "density_of_states": {"method": "Our sums over the same levels, in r²SCAN without spin, by our plane-wave PAW DFT code, each broadened by exp(−x²/s²) with s = 0.15 eV, and counting both spins.", "known_error": "It wasn't checked against measurements. A measured Sommerfeld coefficient is larger than the bare one, by the electrons' coupling to vibrations and spins.", "at_the_fermi_level_per_ev_and_atom": 0.79}, "run_times": ["r²SCAN ground state and Kubo–Greenwood sums in our DFT code (100 atoms): 772 s on 16 vCPUs (AMD EPYC)."]}